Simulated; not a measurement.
{"formula": "Ca6RhPt", "space_group": "Amm2", "property": "electric field gradients and quadrupole couplings", "method": {"name": "r²SCAN+rVV10", "program": "dft", "known_error": "These runs use's own PAW data, which differ from the ground state's."}, "notes": ["The gradients are for atoms at rest. Vzz is the tensor's principal value of largest size. A coupling is the size of eQVzz/h, for the isotope's tabulated quadrupole moment Q (Stone, IAEA, INDC(NDS)-0833, 2021). A site's number counts its element's sites in the structure's order.", "Spin–orbit coupling is left out, which can move the gradients at and beside Pt. In our tests it moved some heavy elements' by next to nothing, and Bi's in Bi₂Se₃ by over half.", "We haven't compared a gradient at Pt with measurement, so the known error doesn't cover it."], "caution": "Some of these results are doubtful; see the notes after them.", "values": {"sites": {"Ca1": {"Vzz_1e21_V_per_m2": 2.38, "asymmetry": 0.3, "isotope": "43Ca", "quadrupole_coupling_size_MHz": 2.35, "highest_NQR_line_MHz": 0.499}, "Ca2": {"Vzz_1e21_V_per_m2": 2.38, "asymmetry": 0.36, "isotope": "43Ca", "quadrupole_coupling_size_MHz": 2.35, "highest_NQR_line_MHz": 0.497}, "Ca3": {"Vzz_1e21_V_per_m2": 1.76, "asymmetry": 0.16, "isotope": "43Ca", "quadrupole_coupling_size_MHz": 1.74, "highest_NQR_line_MHz": 0.372}, "Ca4": {"Vzz_1e21_V_per_m2": 1.63, "asymmetry": 0.2, "isotope": "43Ca", "quadrupole_coupling_size_MHz": 1.61, "highest_NQR_line_MHz": 0.343}, "Rh": {"Vzz_1e21_V_per_m2": 2.13, "asymmetry": 0.14}, "Pt": {"Vzz_1e21_V_per_m2": 11.4, "asymmetry": 0.48, "Vzz_axis": "along b"}}}, "structure": {"cell": {"a": 9.374, "b": 4.061, "c": 12.547}, "sites": [["Ca", "2a", 0, 0, 0], ["Ca", "2b", 0.5, 0, 0.1616], ["Ca", "4c", 0.1796, 0, 0.7326], ["Ca", "4c", 0.3149, 0, 0.432], ["Rh", "2a", 0, 0, 0.3384], ["Pt", "2b", 0.5, 0, 0.8271]], "relaxed_in": "r²SCAN+rVV10", "starting_structure": "a calculated one from the Open Quantum Materials Database"}, "ground_state": {"method": "r²SCAN+rVV10", "program": "dft", "energy_above_hull_meV_per_atom": 13, "magnetic_order": null}, "notes_on_the_results": {"notes": ["By Löwdin's projections in the DFT code, Pt's d orbitals hold 9.21 electrons, and dxy + dx²−y² − (dxz + dyz)/2 − dz² is 0.00, with z along the axis of Vzz. These counts move charge from anions to cations, so they compare only between sites with like neighbours, and to about 0.03 electron. A positive imbalance makes Vzz more positive, but uneven p orbitals, which aren't counted, often outweigh it.", "The gradient at Pt is what is left of large parts that cancel.", "At Ca1, Ca2, Ca3, Ca4 and Rh, a coarser mesh of k-points may change the gradient by up to a quarter, or by 0.04 × 10²¹ V/m² where it is small."]}, "run_times": {"this_property": ["r²SCAN+rVV10 single point with electric field gradients (8 atoms, 1,800 k-points): 3.7 min on 4 vCPUs (Intel Xeon).", "r²SCAN+rVV10 single point with electric field gradients on a coarser k-mesh as a check (8 atoms, 800 k-points): 2.3 min on 4 vCPUs (Intel Xeon).", "r²SCAN+rVV10 single point (8 atoms, 384 k-points): 19 s on 16 vCPUs (AMD EPYC).", "Together these used 29 vCPU-minutes."]}}